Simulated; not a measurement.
{"formula": "BaYAuSe3", "space_group": "C2/m", "property": "electric field gradients and quadrupole couplings", "method": {"name": "r²SCAN+rVV10", "program": "dft", "known_error": "These runs use's own PAW data, which differ from the ground state's."}, "notes": ["The gradients are for atoms at rest. Vzz is the tensor's principal value of largest size. A coupling is the size of eQVzz/h, for the isotope's tabulated quadrupole moment Q (Stone, IAEA, INDC(NDS)-0833, 2021). A site's number counts its element's sites in the structure's order.", "Spin–orbit coupling is left out, which can move the gradients at and beside Au. In our tests it moved some heavy elements' by next to nothing, and Bi's in Bi₂Se₃ by over half.", "The remaining notes are on the crystal's structure and ground state.", "The ground state's two gaps alone don't show whether spin–orbit coupling has inverted the bands."], "caution": "The crystal's structure or ground state is in some doubt; see the notes after the results.", "structure": {"cell": {"a": 18.395, "b": 4.17, "c": 8.622, "beta": 100.65}, "sites": [["Ba", "4i", 0.1305, 0, 0.5799], ["Y", "4i", 0.1634, 0, 0.0889], ["Au", "4i", 0.4572, 0, 0.7863], ["Se", "2a", 0, 0, 0], ["Se", "2d", 0, 0.5, 0.5], ["Se", "4i", 0.3161, 0, 0.6767], ["Se", "4i", 0.3242, 0, 0.1294]], "relaxed_in": "r²SCAN+rVV10", "starting_structure": "a calculated one from the Open Quantum Materials Database"}, "values": {"sites": {"Ba": {"Vzz_1e21_V_per_m2": 4.18, "asymmetry": 0.3, "isotope": "137Ba", "quadrupole_coupling_size_MHz": 23.8, "highest_NQR_line_MHz": 12.1}, "Y": {"Vzz_1e21_V_per_m2": 2.26, "asymmetry": 0.79}, "Au": {"Vzz_1e21_V_per_m2": 11.9, "asymmetry": 0.26, "Vzz_axis": "along b", "isotope": "197Au", "quadrupole_coupling_size_MHz": 157, "highest_NQR_line_MHz": 79.6}, "Se1": {"Vzz_1e21_V_per_m2": -23.4, "asymmetry": 0.03}, "Se2": {"Vzz_1e21_V_per_m2": 31.7, "asymmetry": 0.01}, "Se3": {"Vzz_1e21_V_per_m2": 20.2, "asymmetry": 0.23}, "Se4": {"Vzz_1e21_V_per_m2": -1.74, "asymmetry": 0.24}}}, "ground_state": {"method": "r²SCAN+rVV10", "program": "dft", "energy_above_hull_meV_per_atom": 88, "magnetic_order": "none"}, "notes_on_the_results": {"notes": ["By Löwdin's projections in the DFT code, Au's d orbitals hold 9.77 electrons, and dxy + dx²−y² − (dxz + dyz)/2 − dz² is −0.01, with z along the axis of Vzz. These counts move charge from anions to cations, so they compare only between sites with like neighbours, and to about 0.03 electron. A positive imbalance makes Vzz more positive, but uneven p orbitals, which aren't counted, often outweigh it.", "The gradient at Au is less sure than the known error says. Those of linear gold(I) were 11 to 38% too small, and those of square-planar gold(III) up to 1.9 mm/s off, most of all where the measured one is near zero.", "The remaining notes are on the crystal's structure and ground state.", "Another structure of this formula, one built by analogy with a form of BaGdAuSe₃, in space group Cmcm, lies 72 meV per atom below the crystal.", "In r²SCAN+rVV10, a gap as narrow as this crystal's is often half the real one, or less."]}, "run_times": {"this_property": ["r²SCAN+rVV10 single point with electric field gradients (12 atoms, 144 k-points): 19 s on 4 vCPUs (Intel Xeon).", "r²SCAN+rVV10 single point (12 atoms, 144 k-points): 19 s on 16 vCPUs (Intel Xeon).", "Together these used 6.3 vCPU-minutes."]}}